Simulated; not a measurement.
{"formula": "BaYMnTe4", "space_group": "P2_1/m", "property": "electric field gradients and quadrupole couplings", "method": {"name": "r²SCAN+rVV10", "program": "dft", "known_error": "In our tests on 74 crystals, none a known magnet or with a U, 83 quadrupole couplings lay typically 10% from the measured ones, but small ones can be far off, and in four salts with nearly degenerate d orbitals Fe's Mössbauer splittings were mostly 1.6 to 3 times too large."}, "notes": ["The gradients are for atoms at rest. Vzz is the tensor's principal value of largest size. A coupling is the size of eQVzz/h, for the isotope's tabulated quadrupole moment Q (Stone, IAEA, INDC(NDS)-0833, 2021). A site's number counts its element's sites in the structure's order.", "Spin–orbit coupling is left out, which can move the gradients at and beside Te. In our tests it moved some heavy elements' by next to nothing, and Bi's in Bi₂Se₃ by over half.", "The remaining notes are on the crystal's structure and ground state.", "The ground state leaves out spin–orbit coupling, which may narrow or close its gap.", "Without a U, the gap in r²SCAN+rVV10 of a compound with moments on an open d shell can be several times too narrow.", "r²SCAN+rVV10 can choose the wrong magnetic order, or give one to a crystal that really has none."], "caution": "The crystal's structure or ground state is in some doubt; see the notes after the results.", "values": {"sites": {"Ba": {"Vzz_1e21_V_per_m2": 4.3, "asymmetry": 0.16, "isotope": "137Ba", "quadrupole_coupling_size_MHz": 24.5, "highest_NQR_line_MHz": 12.3}, "Y": {"Vzz_1e21_V_per_m2": 4.37, "asymmetry": 0.76}, "Mn": {"Vzz_1e21_V_per_m2": 4.87, "asymmetry": 0.23, "Vzz_axis": "at 89° to its shortest bond (to Te)", "isotope": "55Mn", "quadrupole_coupling_size_MHz": 38.9, "highest_NQR_line_MHz": 11.5}, "Te1": {"Vzz_1e21_V_per_m2": 4.39, "asymmetry": 0.31}, "Te2": {"Vzz_1e21_V_per_m2": -10.0, "asymmetry": 0.28}, "Te3": {"Vzz_1e21_V_per_m2": 35.5, "asymmetry": 0.18}}}, "structure": {"cell": {"a": 7.649, "b": 6.552, "c": 9.522, "beta": 107.76}, "sites": [["Ba", "2e", 0.242, 0.25, 0.0576], ["Y", "2e", 0.2659, 0.25, 0.5637], ["Mn", "2e", 0.7415, 0.25, 0.6786], ["Te", "2e", 0.5589, 0.25, 0.3978], ["Te", "2e", 0.5676, 0.25, 0.8762], ["Te", "4f", 0.0222, 0.5092, 0.7192]], "relaxed_in": "r²SCAN+rVV10", "starting_structure": "a calculated one from the Alexandria database"}, "ground_state": {"method": "r²SCAN+rVV10", "program": "dft", "energy_above_hull_meV_per_atom": 75, "magnetic_order": "antiferromagnetic"}, "notes_on_the_results": {"notes": ["By Löwdin's projections, Mn's d orbitals hold 5.46 electrons, and dxy + dx²−y² − (dxz + dyz)/2 − dz² is +0.05, with z along the axis of Vzz. These counts move charge from anions to cations, so they compare only between sites with like neighbours, and to about 0.03 electron. A positive imbalance makes Vzz more positive, but uneven p orbitals, which aren't counted, often outweigh it.", "The gradients are those of the magnetic state, whose order, uneven filling of the orbitals or slight distortion can give a site a gradient or an asymmetry that the structure's symmetry forbids. Where it makes a site's atoms differ, the largest is given. Vzz runs from +34.3 to +35.5 at Te3. An NQR line leaves out the hyperfine field of that order, which would split it.", "The remaining notes are on the crystal's structure and ground state.", "In its magnetic order, a distortion strains the crystal by up to 1.0% and shifts atoms by up to 0.10 Å, which is averaged out in the structure that is given."]}, "run_times": {"this_property": ["r²SCAN+rVV10 single point with electric field gradients (28 atoms, 45 k-points, spin-polarised): 84 s on 16 vCPUs (AMD EPYC).", "r²SCAN+rVV10 single point (28 atoms, 45 k-points, spin-polarised): 1.7 min on 16 vCPUs (AMD EPYC).", "Together these used 50 vCPU-minutes."]}}